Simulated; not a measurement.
{"formula": "La4PtPS2", "space_group": "P2/m", "property": "plasma frequency and Fermi velocity", "method": {"name": "r²SCAN+rVV10", "program": "The DFT code and BoltzTraP2 26.3.1", "known_error": "In our tests on 28 metals, its plasma frequencies missed the measured ones by 13% in the median and were mostly too high, most of all in the magnets Fe and FeSn, at 1.7 and 2.6 times the measured."}, "notes": ["BoltzTraP2 interpolated the bands from 2006 irreducible k-points. The sums over the Fermi surface are at 300 K, without spin–orbit coupling. The plasma frequency is Drude's, unscreened. All electrons are taken to have one mean free path λ, which isn't calculated. Correlations that make electrons heavier are left out."], "structure": {"cell": {"a": 7.322, "b": 4.177, "c": 7.346, "beta": 109.24}, "sites": [["La", "2m", 0.2495, 0, 0.7456], ["La", "2n", 0.2464, 0.5, 0.2493], ["Pt", "1a", 0, 0, 0], ["P", "1f", 0, 0.5, 0.5], ["S", "1e", 0.5, 0.5, 0], ["S", "1g", 0.5, 0, 0.5]], "relaxed_in": "r²SCAN+rVV10", "starting_structure": "a calculated one from the Alexandria database"}, "values": {"plasma_frequency_eV": 2.21, "rms_fermi_velocity_1e5_m_per_s": 2.71, "resistivity_times_mean_free_path_1e-16_ohm_m2": 29.2, "lowest_plasma_frequency_eV": 1.73, "highest_plasma_frequency_eV": 2.56, "resistivity_times_mean_free_path_along_best_axis_1e-16_ohm_m2": 23.0, "resistivity_times_mean_free_path_along_worst_axis_1e-16_ohm_m2": 43.9}, "ground_state": {"method": "r²SCAN+rVV10", "program": "dft", "energy_above_hull_meV_per_atom": 86, "magnetic_order": "none"}, "notes_on_the_results": {"notes": ["The plasma frequency is 2.56 eV along b, 2.27 along [101] and 1.73 along [10−1], with a root mean square of 2.21. On their own k-mesh, these sums have 0.68 states per eV and atom at the Fermi level.", "The resistivity times λ is 23.0 × 10⁻¹⁶ Ω m² along b, 27.4 at 5° from [101] and 43.9 at 5° from [10−1], with a harmonic mean of 29.2."]}, "run_times": {"this_property": ["r²SCAN+rVV10 single point with band energies, 7 runs (8 atoms, 240 k-points): from 10 s (bands at 104 k-points) to 49 s (bands at 2,006 k-points) on 16 vCPUs, summing to 2.3 min.", "BoltzTraP2, band interpolation and Boltzmann transport, 4 runs (8 atoms, 4 bands): from 2 s (104 irreducible k-points) to 17 s (2,006 irreducible k-points) on 4 vCPUs (AMD EPYC), summing to 26 s.", "Together these used 39 vCPU-minutes."]}}